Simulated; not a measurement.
{"formula": "Cu2Au3Al2", "space_group": "C2/m", "property": "relaxed structure and formation energy", "method": {"name": "r²SCAN", "program": "dft", "known_error": "On alloys and other crystals with few anions or none in our tests, it missed measured formation enthalpies by 0.05 eV per atom and volumes by 1.5% on average. Its competing phases and elements may have used any of our builds. Put on one zero, their energies agreed within 0.13 meV per atom in nine of ten, but about one magnetic run in fifty ended in another state."}, "notes": ["DFT took every step of the relaxation. No distortion of lower symmetry was looked for, except any that an order of spins or orbitals brings, so the crystal may be unstable against one.", "The values with spin–orbit coupling rest on a further run, with no atom moved. All the others leave it out.", "The hull is built from a list of measured and predicted phases of these elements, in the same method. Most of those were relaxed by a learned potential and then loosely by DFT, which in a few left the potential's cell as it was.", "In our tests the cohesive energies of 22 transition metals missed by 0.4 eV per atom on average, and a compound carries its elements' errors in proportion.", "The states at the Fermi level are averaged over about 0.1 eV.", "A label such as Au1 counts that element's sites, in the structure's order.", "The formation energy is relative to fcc Cu, fcc Au and fcc Al.", "Our list of phases has no other structure of this formula, so none was compared."], "caution": "Some of these results are doubtful; see the notes after them.", "values": {"formation_energy_eV_per_atom": -0.201, "energy_above_hull_meV_per_atom": 81, "cohesive_energy_eV_per_atom": 3.81, "band_gap_eV": 0.0, "states_at_fermi_level_per_eV_per_atom": 0.27, "unenhanced_sommerfeld_coefficient_mJ_per_K2_per_mol_of_atoms": 0.63, "density_g_per_cm3": 12.06, "volume_Å3_per_atom": 15.18, "magnetic_order": "none", "formation_energy_with_spin_orbit_eV_per_atom": -0.211, "band_gap_with_spin_orbit_eV": 0.0, "states_at_fermi_level_with_spin_orbit_per_eV_per_atom": 0.27, "dimensions_of_bonding": 3, "is_polar": false, "nearest_neighbours_Å": {"Cu–Al": 2.57, "Au–Al": 2.61}, "neighbours": {"Cu": "4 Al (2 at 2.57 and 2 at 2.59 Å), 4 Au (1 at 2.66, 2 at 2.69 and 1 at 2.76 Å) and 5 Cu (2 at 2.96, 1 at 3.11 and 2 at 3.22 Å)", "Au1": "4 Al at 2.69 Å, 2 Cu at 2.76 Å and 6 Au at 2.96 Å [cuboctahedron]", "Au2": "3 Al (2 at 2.61 and 1 at 3.17 Å), 3 Cu (1 at 2.66 and 2 at 2.69 Å) and 6 Au (4 at 2.96 and 2 at 3.04 Å)", "Al": "4 Cu (2 at 2.57 and 2 at 2.59 Å), 5 Au (2 at 2.61, 2 at 2.69 and 1 at 3.17 Å) and 3 Al (1 at 2.86 and 2 at 2.96 Å) [distorted cuboctahedron]"}, "lowest_mixture_of_other_formulas": [{"formula": "Cu2AuAl", "space_group": "Pmmn", "share_of_atoms": 0.49, "formation_energy_eV_per_atom": -0.245, "structure_is_by_analogy": true}, {"formula": "CuAu4Al2", "space_group": "R-3m", "share_of_atoms": 0.286, "formation_energy_eV_per_atom": -0.293, "structure_is_from": "Alexandria"}, {"formula": "Au7Al4", "space_group": "P2_1/m", "share_of_atoms": 0.225, "formation_energy_eV_per_atom": -0.349, "structure_is_from": "our own calculations"}], "energy_above_that_mixture_meV_per_atom": 81, "lower_form_from_a_second_start": {"space_group": "C2/m", "cell": {"a": 9.2, "b": 3.061, "c": 7.412, "beta": 92.02}, "sites": [["Cu", "4i", 0.1399, 0, 0.4641], ["Au", "2a", 0, 0, 0], ["Au", "4i", 0.2665, 0, 0.8098], ["Al", "4i", 0.4553, 0, 0.2969]]}}, "structure": {"cell": {"a": 11.289, "b": 2.961, "c": 6.608, "beta": 105.72}, "sites": [["Cu", "4i", 0.119, 0, 0.4241], ["Au", "2a", 0, 0, 0], ["Au", "4i", 0.2694, 0, 0.8106], ["Al", "4i", 0.4279, 0, 0.2858]], "relaxed_in": "r²SCAN", "before_relaxation": {"source": "a calculated one from the Alexandria database", "space_group": "C2/m", "cell": {"a": 11.378, "b": 3, "c": 6.672, "beta": 105.59}, "sites": [["Cu", "4i", 0.1211, 0, 0.424], ["Au", "2a", 0, 0, 0], ["Au", "4i", 0.2679, 0, 0.813], ["Al", "4i", 0.4294, 0, 0.2888]]}}, "notes_on_the_results": {"notes": ["Started from a learned potential's guess instead, DFT relaxes the crystal into another form, with space group C2/m and 14.90 Å³ per atom, which is 41 meV per atom lower, and which the energy above the hull doesn't count.", "Neighbours in that form: Cu has 4 Al (2 at 2.52 and 2 at 2.57 Å), 3 Cu (2 at 2.58 and 1 at 2.65 Å) and 3 Au (2 at 2.71 and 1 at 2.78 Å). Au1 has 4 Al at 2.72 Å and 8 Au (2 at 2.87, 4 at 2.95 and 2 at 3.06 Å) [cuboctahedron]. Au2 has 3 Al (2 at 2.65 and 1 at 2.71 Å), 3 Cu (2 at 2.71 and 1 at 2.78 Å) and 7 Au at 2.87 to 3.23 Å. Al has 4 Cu (2 at 2.52 and 2 at 2.57 Å), 5 Au (2 at 2.65, 1 at 2.71 and 2 at 2.72 Å) and 3 Al (2 at 3.06 and 1 at 3.09 Å).", "The other values and the later notes are of the crystal, and not of that form.", "No lower state came from starting with parallel spins."]}, "run_times": {"relaxation_and_ground_state": ["The learned potential PET-MAD, first guess at the structure, which DFT may not use (7 atoms): 15 s on 4 vCPUs (AMD EPYC).", "r²SCAN single point, 9 runs (7 atoms): from 5 s (324 k-points, light settings) to 15 s (96 k-points, spin-polarised) on 4 vCPUs (AMD EPYC), summing to 89 s.", "r²SCAN single point (7 atoms, 960 k-points): 9 s on 16 vCPUs (AMD EPYC).", "r²SCAN relaxation, 4 runs (7 atoms): from 9 s (400 k-points, 6 steps) to 12 s (960 k-points, 4 steps) on 16 vCPUs (AMD EPYC), summing to 43 s.", "r²SCAN relaxation (7 atoms, 144 k-points, 5 steps): 7 s on 4 vCPUs (AMD EPYC).", "r²SCAN single point with band energies (7 atoms, 480 k-points, bands at 614 k-points): 9 s on 16 vCPUs (AMD EPYC).", "r²SCAN single point with density of states (7 atoms, 225 k-points, 1,800-point k-mesh for the density of states): 7 s on 16 vCPUs (AMD EPYC).", "r²SCAN+SOC single point with density of states (7 atoms, 225 k-points, 1,800-point k-mesh for the density of states): 30 s on 16 vCPUs (AMD EPYC).", "Together these used 34 vCPU-minutes."]}}